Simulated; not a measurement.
{"formula": "C9H8Cl3NO2", "space_group": "P-1", "property": "Bader charges", "method": {"name": "r²SCAN+rVV10, with Bader's analysis of the density", "program": "our DFT code", "known_error": "In our tests on over 100 crystals, our DFT code's and VASP's mean charges of an element differed by 0.01 e in the median, and by about 0.3 e at most, in perchlorates, where our DFT code's match a calculation with all the electrons."}, "notes": ["Sites are numbered by element in the order of the structure's list, and are given only where an element's atoms differ by 0.05 e or more.", "A Bader charge is not an oxidation state: in a salt it's usually smaller, and in an alloy it also counts how the atoms share the space.", "Our own script averages the atoms' charges, and gives any maximum of the density on a bond between two like atoms of a non-metal or metalloid to those atoms.", "The remaining notes are on the crystal's structure and ground state.", "In a crystal of molecules, the gap in r²SCAN+rVV10 was typically 35 to 45% narrower than by G₀W₀ in our tests."], "values": {"mean_charges_e": {"C": 0.33, "H": 0.19, "O": -1.25, "N": -1.26, "Cl": -0.23}, "charges_of_unlike_sites_e": {"C1": 0.51, "C2": 0.12, "C3": 0.11, "C4": 0.03, "C5": 0.07, "C6": -0.03, "C7": 0.07, "C8": 0.43, "C9": 1.65, "H1": 0.45, "H2": 0.05, "H3": 0.04, "H4": 0.07, "H5": 0.08, "H6": 0.05, "H7": 0.1, "H8": 0.66}, "mean_basin_volumes_Å3": {"C": 8.7, "H": 5.3, "O": 16.4, "N": 12.9, "Cl": 29.2}}, "structure": {"cell": {"a": 7.25, "b": 7.055, "c": 10.775, "alpha": 98.33, "beta": 104.84, "gamma": 101.5}, "sites": [["C", "2i", -0.0033, 0.2467, 0.2935], ["C", "2i", 0.0599, 0.7729, 0.978], ["C", "2i", 0.1269, 0.3001, 0.1113], ["C", "2i", 0.1549, 0.3108, 0.2448], ["C", "2i", 0.1908, 0.8249, 0.799], ["C", "2i", 0.1833, 0.3224, 0.6586], ["C", "2i", 0.2192, 0.834, 0.9315], ["C", "2i", 0.2083, 0.3179, 0.5217], ["C", "2i", 0.3367, 0.1763, 0.504], ["H", "2i", 0.091, 0.8244, 0.5501], ["H", "2i", 0.0905, 0.4214, 0.6751], ["H", "2i", 0.1127, 0.1752, 0.6672], ["H", "2i", 0.2873, 0.4649, 0.5169], ["H", "2i", 0.3024, 0.3713, 0.3106], ["H", "2i", 0.3253, 0.3746, 0.7338], ["H", "2i", 0.3652, 0.8877, 1.0001], ["H", "2i", 0.3966, 0.8459, 0.4474], ["O", "2i", 0.2675, 0.0006, 0.4511], ["O", "2i", 0.4749, 0.7422, 0.4438], ["N", "2i", 0.0186, 0.2598, 0.425], ["Cl", "2i", 0.0995, 0.7909, 0.1442], ["Cl", "2i", 0.3282, 0.3791, 0.0576], ["Cl", "2i", 0.3945, 0.9019, 0.7454]], "relaxed_in": "r²SCAN+rVV10", "starting_structure": "a measured one from the Crystallography Open Database"}, "ground_state": {"method": "r²SCAN+rVV10", "program": "our DFT code", "energy_above_hull_meV_per_atom": 244, "magnetic_order": "none"}, "notes_on_the_results": {"notes": ["The remaining notes are on the crystal's structure and ground state.", "Its volume ends 7% smaller than in the measured structure from which it began. The calculation leaves out thermal and zero-point expansion."]}, "run_times": {"this_property": ["Our DFT code, r²SCAN+rVV10 single point with Bader charges (46 atoms, 80 k-points): 76 s on 16 vCPUs (Intel Xeon)."]}}